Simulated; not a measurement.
{"material": "V(110) on Al-ended Ti₃AlC₂(0001) (312 MAX structure)", "family": "metal films on conducting carbides and nitrides", "design": {"metal": "V(110)", "substrate": "Ti3AlC2(0001):Al"}, "interface": "V(110) on Al-ended Ti₃AlC₂(0001) (312 MAX structure)", "metal_structure": "bcc", "model": "A clean film on a clean face, at 0 K. It is strained to a common cell with at least six of its atoms to a layer, and never to a smaller one or a multiple of that, even where the two lattices match, so it usually meets the face at many different sites. The work of adhesion is the work to part them, or twice the metal's surface energy if that is less. The contact angle follows from it by the Young–Dupré equation.", "method": "r²SCAN+rVV10 with PAW at 450 eV, in the DFT code. The learned potential PET-MAD searched for the face's reconstruction and the film's placing, and DFT relaxed the lowest that it found, with the ceramic's lower half held and the film's outer layers rigid. There is no dipole correction. Each material's crystal and surface energy, and an insulator's band edges, were calculated once beforehand, and aren't among this design's timed runs.", "check_against_measurements": {"summary": "The work of adhesion was compared with published wetting, mostly read at second hand (Samsonov 1980, Xiao 1996, Nicholas 1998, Frage 2002, and others). Nearly all is of liquid drops, whose works were divided by 0.78, the median ratio of the liquids' measured tensions to the calculated surface energies. Only six pairs on these crystals were scored, too few for a verdict. Changes between Ag, Cu, Co and Ni on TiN were 0.89 J/m² off, against 1.68 for predicting none. The one change of substrate was 2.7 J/m² off, against a single doubtful angle for Co on ZrN, so the least change is supported only for a change of metal. On TiN and TiC, Ag, Cu, Co and Sn came out 0.5 to 1.2 J/m² too high. Pairs that reacted in the laboratory or were disputed were left out, though some are allowed here, such as Co on TiC. The angle was not scored, and the height is unchecked. Those six are all on the rock salt structure. Two that were found later, Cu on Mo₂C and Ag on Ti₂SnC, were missed by 0.1 and 0.2 J/m². The second was calculated to wet fully, so its value is just twice silver's surface energy. The other structures are unchecked, as are films of Sb, Bi and compounds.", "properties": {"work of adhesion": {"bar": "missed, with an error in a change of 1.30 J/m² where at most 0.45 was allowed, on 4 independent changes where 8 were needed", "least_change_taken_as_resolved": "1.5 J/m²"}}}, "known_limit": "The work to part is the strained film's, while the metal's surface energy is the unstrained one. The contact angle, the cap on the work of adhesion and any interface energy therefore mix the two, and may be biased where the strain changes the film's area by over 5%, as it does in this cell. The size of that bias wasn't calculated.", "warnings": ["This face's ending names its highest atoms, or an ionic crystal's highest cation, which needn't make up its whole outer plane."], "work_of_adhesion_J_per_m2": 3.95, "work_to_part_J_per_m2": 3.95, "work_to_part_before_sides_relax_J_per_m2": 4.48, "work_to_part_by_PET_MAD_J_per_m2": 3.7, "given_back_as_sides_relax_J_per_m2": {"film": 0.17, "ceramic": 0.36}, "contact_angle_degrees": 69, "metal_surface_energy_J_per_m2": 2.92, "ceramic_surface_energy_mean_of_both_faces_J_per_m2": 2.29, "first_layer_above_highest_ceramic_atom_angstrom": 2.12, "first_layer_to_nearest_ceramic_atom": {"V–Ti": {"least_angstrom": 4.4, "mean_angstrom": 4.55, "film_atoms": 6, "film_atoms_near_the_least": 6, "near_means_within_angstrom": 0.35}, "V–C": {"least_angstrom": 5.5, "mean_angstrom": 5.66, "film_atoms": 6, "film_atoms_near_the_least": 6, "near_means_within_angstrom": 0.35}, "V–Al": {"least_angstrom": 2.56, "mean_angstrom": 2.66, "film_atoms": 6, "film_atoms_near_the_least": 6, "near_means_within_angstrom": 0.35}}, "in_the_top_angstrom_of_a_cell_of_the_bare_face": "1 Al", "area_angstrom2": 40.6, "film_principal_strains": [0.0508, 0.0296], "angle_as_laid_between_film_shortest_in_plane_bond_and_face_shortest_repeat_degrees": 19.1, "k_mesh": [5, 3, 1], "crystals": ["Ti₃AlC₂ is indexed in P63/mmc, with a = 3.064 Å, c = 18.600 Å, as DFT relaxed it. It started from the Materials Project's entry mp-3747, which PET-MAD relaxed first."], "structure_relaxed_by_PET_MAD": {"cell_angstrom": [[-4.596, 2.653, 0.0], [-1.532, -7.96, 0.0], [0.0, 0.0, 35.641]], "elements": ["Ti", "Ti", "Ti", "Ti", "Ti", "C", "C", "C", "C", "C", "Ti", "Ti", "Ti", "Ti", "Ti", "C", "C", "C", "C", "C", "Ti", "Ti", "Ti", "Ti", "Ti", "Al", "Al", "Al", "Al", "Al", "Ti", "Ti", "Ti", "Ti", "Ti", "C", "C", "C", "C", "C", "Ti", "Ti", "Ti", "Ti", "Ti", "C", "C", "C", "C", "C", "Ti", "Ti", "Ti", "Ti", "Ti", "Al", "Al", "Al", "Al", "Al", "V", "V", "V", "V", "V", "V", "V", "V", "V", "V", "V", "V", "V", "V", "V", "V", "V", "V", "V", "V", "V", "V", "V", "V"], "positions_angstrom": [[-1.532, -6.191, 5.5], [-4.596, -0.884, 5.5], [-3.064, -3.538, 5.5], [-4.596, -6.191, 5.5], [-1.532, -0.884, 5.5], [-4.596, -4.422, 6.523], [-3.064, -1.769, 6.523], [-1.532, -4.422, 6.523], [-1.532, 0.884, 6.523], [-4.596, 0.884, 6.523], [-3.064, -5.307, 7.852], [-1.532, -2.654, 7.852], [-4.596, -2.654, 7.852], [-4.596, 2.653, 7.852], [-3.064, -0.0, 7.852], [-1.532, -6.192, 9.13], [-4.596, -0.885, 9.13], [-3.064, -3.538, 9.13], [-3.064, 1.769, 9.13], [-1.532, -0.885, 9.13], [-4.596, -4.423, 10.205], [-3.064, -1.769, 10.205], [-1.532, -4.423, 10.205], [-1.532, 0.884, 10.205], [-4.596, 0.884, 10.205], [-3.064, -5.307, 12.492], [-1.532, -2.653, 12.492], [-4.596, -2.653, 12.492], [0.0, 0.0, 12.492], [-3.064, 0.0, 12.492], [-4.592, -4.42, 14.784], [-3.062, -1.773, 14.787], [-1.531, -4.423, 14.783], [-1.531, 0.881, 14.781], [-4.594, 0.881, 14.782], [-1.53, -6.192, 15.857], [-4.598, -0.887, 15.86], [-3.062, -3.537, 15.864], [-3.059, 1.766, 15.852], [-1.529, -0.893, 15.855], [-3.052, -5.299, 17.149], [-1.522, -2.663, 17.176], [-4.608, -2.635, 17.178], [0.006, -0.007, 17.146], [-3.074, -0.012, 17.166], [-4.611, -4.413, 18.434], [-3.085, -1.75, 18.464], [-1.516, -4.418, 18.507], [-1.528, 0.87, 18.402], [-4.575, 0.855, 18.468], [-1.588, -6.226, 19.54], [-4.582, -0.877, 19.664], [-3.096, -3.517, 19.502], [-3.016, 1.784, 19.483], [-1.505, -0.895, 19.494], [-2.867, -4.958, 21.838], [-2.2, -2.288, 21.865], [-4.886, -3.147, 21.897], [0.224, -0.718, 21.842], [-2.112, 0.478, 21.832], [-5.971, -1.519, 23.947], [-5.683, 1.277, 24.044], [-6.571, -4.104, 23.869], [-8.255, -0.251, 24.087], [-8.093, 2.41, 23.922], [-8.946, -2.886, 23.938], [-7.496, -2.19, 25.961], [-6.993, 0.492, 26.0], [-6.497, 3.15, 25.952], [-5.223, -3.512, 25.969], [-4.685, -0.833, 25.961], [-4.179, 1.825, 25.956], [-6.102, -1.503, 28.037], [-5.592, 1.151, 28.037], [-6.613, -4.156, 28.037], [-8.4, -0.176, 28.037], [-7.89, 2.478, 28.037], [-8.911, -2.829, 28.037], [-7.507, -2.166, 30.141], [-6.996, 0.487, 30.141], [-6.486, 3.141, 30.141], [-5.209, -3.493, 30.141], [-4.698, -0.839, 30.141], [-4.188, 1.814, 30.141]]}, "structure_relaxed_by_DFT": {"cell_angstrom": [[-4.596, 2.653, 0.0], [-1.532, -7.96, 0.0], [0.0, 0.0, 35.641]], "elements": ["Ti", "Ti", "Ti", "Ti", "Ti", "C", "C", "C", "C", "C", "Ti", "Ti", "Ti", "Ti", "Ti", "C", "C", "C", "C", "C", "Ti", "Ti", "Ti", "Ti", "Ti", "Al", "Al", "Al", "Al", "Al", "Ti", "Ti", "Ti", "Ti", "Ti", "C", "C", "C", "C", "C", "Ti", "Ti", "Ti", "Ti", "Ti", "C", "C", "C", "C", "C", "Ti", "Ti", "Ti", "Ti", "Ti", "Al", "Al", "Al", "Al", "Al", "V", "V", "V", "V", "V", "V", "V", "V", "V", "V", "V", "V", "V", "V", "V", "V", "V", "V", "V", "V", "V", "V", "V", "V"], "positions_angstrom": [[-1.532, -6.191, 5.5], [-4.596, -0.884, 5.5], [-3.064, -3.538, 5.5], [-4.596, -6.191, 5.5], [-1.532, -0.884, 5.5], [-4.596, -4.422, 6.523], [-3.064, -1.769, 6.523], [-1.532, -4.422, 6.523], [-1.532, 0.884, 6.523], [-4.596, 0.884, 6.523], [-3.064, -5.307, 7.852], [-1.532, -2.654, 7.852], [-4.596, -2.654, 7.852], [-4.596, 2.653, 7.852], [-3.064, -0.0, 7.852], [-1.532, -6.192, 9.13], [-4.596, -0.885, 9.13], [-3.064, -3.538, 9.13], [-3.064, 1.769, 9.13], [-1.532, -0.885, 9.13], [-4.596, -4.423, 10.205], [-3.064, -1.769, 10.205], [-1.532, -4.423, 10.205], [-1.532, 0.884, 10.205], [-4.596, 0.884, 10.205], [-3.064, -5.307, 12.492], [-1.532, -2.653, 12.492], [-4.596, -2.653, 12.492], [0.0, 0.0, 12.492], [-3.064, 0.0, 12.492], [-4.595, -4.422, 14.782], [-3.066, -1.774, 14.787], [-1.533, -4.426, 14.784], [-1.532, 0.878, 14.781], [-4.596, 0.878, 14.783], [-1.531, -6.195, 15.86], [-4.599, -0.89, 15.866], [-3.064, -3.54, 15.865], [-3.062, 1.764, 15.854], [-1.533, -0.893, 15.858], [-3.06, -5.306, 17.141], [-1.53, -2.664, 17.158], [-4.607, -2.653, 17.162], [0.004, -0.015, 17.141], [-3.069, -0.011, 17.155], [-4.607, -4.424, 18.43], [-3.086, -1.761, 18.45], [-1.524, -4.424, 18.475], [-1.531, 0.868, 18.401], [-4.582, 0.855, 18.46], [-1.578, -6.235, 19.523], [-4.599, -0.894, 19.614], [-3.087, -3.527, 19.498], [-3.02, 1.777, 19.488], [-1.517, -0.898, 19.488], [-2.802, -4.982, 21.809], [-2.164, -2.297, 21.844], [-4.853, -3.206, 21.867], [0.22, -0.662, 21.824], [-2.134, 0.484, 21.823], [-5.944, -1.515, 23.965], [-5.689, 1.305, 24.062], [-6.544, -4.085, 23.88], [-8.237, -0.238, 24.095], [-8.091, 2.446, 23.948], [-8.931, -2.874, 23.942], [-7.494, -2.176, 25.919], [-6.99, 0.509, 25.977], [-6.498, 3.161, 25.913], [-5.216, -3.506, 25.928], [-4.684, -0.818, 25.912], [-4.169, 1.842, 25.925], [-6.103, -1.499, 27.903], [-5.593, 1.155, 27.903], [-6.614, -4.152, 27.903], [-8.401, -0.172, 27.903], [-7.891, 2.481, 27.903], [-8.912, -2.825, 27.903], [-7.508, -2.162, 30.007], [-6.997, 0.491, 30.007], [-6.486, 3.145, 30.007], [-5.21, -3.489, 30.007], [-4.699, -0.835, 30.007], [-4.188, 1.818, 30.007]]}, "run_times": ["search of a film's placings with PET-MAD (84 atoms): 60 s on 16 vCPUs (AMD EPYC).", "r²SCAN+rVV10 relaxation of a slab, 5 runs (24 to 84 atoms): 49 to 596 s each on 16 vCPUs (AMD EPYC, Intel Xeon)."]}